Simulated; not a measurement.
{"formula": "ZnO", "space_group": "P6_3mc", "property": "point defect", "of": {"defect": "Sc on Zn's site"}, "method": {"name": "HSE06 supercell at one k-point, with the atoms relaxed from where r²SCAN left them after a search in PBEsol, and corrected for its size, with r²SCAN's changes of energy in a larger supercell of 140 atoms", "program": "VASP 6.6.1, with our DFT code for the band gap and the permittivities, and pydefect 0.10.1 for the correction", "known_error": "Twenty donors' levels were 0.13 eV from measured ones on average, but the eight deeper than 0.1 eV were 0.3 off and the worst 1.2; those tests had no larger supercell and no relaxation in the hybrid. This method failed a later check on 3d metals on a host atom's site, though it would have passed without the cases in Ge. It missed 10 of 29 measured levels, and we allowed at most a fifth. With each missed one put at a band edge, it was off by 22% of the gap on average, and a guess of mid-gap by 22%. That leaves out 16 more, which it hadn't settled or hadn't been run for. Of the 14 in hosts other than Ge it missed 1, and was off by 9%, against that guess's 22%."}, "notes": ["Charges from +1 to −1 were calculated, in a supercell of 72 atoms whose images lie 9.7 Å apart. There, at one mean-value k-point, away from Γ, VASP relaxed ten defect structures with PBEsol, and then, with r²SCAN, the best at each charge that the defect held. A relaxation stops, often at its first step in the second functional, once it is predicted to gain under 4 meV more in the first or 8 meV in the second, and that gain is counted. One that runs out of steps may have up to 50 meV left. The size correction (after Kumagai and Oba) uses a static permittivity of 8.8 to 9.7 by axis.", "Only the nearest neighbours are listed, so longer bonds may be left out.", "The remaining notes are on the crystal's structure and ground state.", "The gap of an oxide of Zn, Cd, In or tetravalent Sn in r²SCAN is often half the real one."], "caution": "Some of these results are doubtful; see the notes after them.", "structure": {"cell": {"a": 3.235, "c": 5.212}, "sites": [["Zn", "2b", "1/3", "2/3", 0], ["O", "2b", "1/3", "2/3", 0.3795]], "relaxed_in": "r²SCAN", "starting_structure": "a measured one from the Crystallography Open Database"}, "values": {"host_band_gap_eV": 2.53, "stable_charges": [1, 0], "further_charges_may_be_stable": true, "transition_levels": [{"charges": "+1/0", "above_valence_band_eV": 2.49, "below_conduction_band_eV": 0.03, "kind": "shallow donor"}]}, "ground_state": {"method": "r²SCAN", "program": "our DFT code", "energy_above_hull_meV_per_atom": 0, "magnetic_order": "none"}, "notes_on_the_results": {"notes": ["VASP then relaxed the perfect cell and two of the defect's structures in HSE06, on the same lattice. The perfect cell's atoms hardly moved. The valence-band top is the perfect cell's highest level, moved by r²SCAN's step from its k-point to the true top, and the gap of 2.5 eV is HSE06's by our DFT code.", "With r²SCAN, VASP also relaxed the states that are stable or nearly so in a larger supercell, of 140 atoms whose images lie 12.4 Å apart, and corrected them likewise. That changed their energies by 0.00 eV at +1. HSE06 wasn't run in that cell, and its energies at those charges are given the same changes.", "As the Fermi level rises through the gap, the defect's charge goes from +1 to 0. (+1/0) is shallow: no deeper state of its electron was found, and a hydrogen-like model with a calculated band mass of 0.2 free-electron masses binds it by roughly 0.034 eV. No negative state was found to be stable in the gap.", "Counting from the valence-band top, the study from r²SCAN's energies, in the same gap, has (+1/0) shallow, about 0.034 eV from the conduction-band bottom by a hydrogen-like model.", "At a charge of +1, it has 4 O at 1.98 Å, where Zn had 4 O at 1.97 Å.", "In HSE06 some of the charge is in a band at a charge of 0, so that state is left out.", "The defect's own relaxation in HSE06 gained 0.02 eV at +1.", "Where Sc has a partly filled d or f shell, its levels are less sure, since its starting structures and spins come from semilocal functionals, and a hybrid too can misplace such a shell. At a charge of −1 the extra electrons spread widely from each of the search's usual starting structures that settled in PBEsol, whose conduction band lies too low. So four distorted starting structures were relaxed again at a k-point where that band lies 1.32 eV higher. None gave a settled structure with those electrons localised in the gap. A DX centre isn't ruled out.", "These further numbers aren't settled. A state at a charge of 0 isn't counted, since some of the charge is in a band. If it is counted, then by HSE06's own states, at +1 and 0, (+1/0) lies 0.51 eV inside the conduction band. The energy of so spread an electron depends on the cell. At its one k-point, the perfect crystal's lowest empty level lies 0.88 eV above the conduction-band bottom, and the electron gains up to 0.15 eV by exchange with itself.", "A shallow level's depth isn't the hybrid's own, since the model takes its mass and permittivity from the study in r²SCAN. HSE06 often makes so wide a gap too narrow, by a few tenths of an eV or, in the widest, by over 2 eV, so levels may lie further from one edge or both than is given, and one just inside the true gap may be missed.", "The functionals r²SCAN, HSE06 and DD-RSH-CAM agree that this defect can turn positive (a donor level), and that it is stable at a charge of +1 and 0. A level counts here however deep it is, and needn't dope the crystal. Further charges may be stable in each. The one level that can be compared is (+1/0): r²SCAN, HSE06 and DD-RSH-CAM make it shallow by the same hydrogen-like model, and differ by 1% of the gap. These results aren't independent: each hybrid starts from r²SCAN's structures and spins and tries no other charge, and r²SCAN takes HSE06's band edges.", "Across a series of dopants on Zn's site in this crystal, r²SCAN and HSE06 mostly agree on the trend of the levels that both give as values. Among 14 dopants, 63 pairs of those levels have the same charges and lie at least 5% of the gap apart in some functional, and both put 62 of these pairs in the same order. That leaves out any level that one of them doesn't settle, on which they may agree less. On whether a dopant can turn positive, negative, both or neither anywhere in the gap, they agree for 13 of the 13 whose stable charges both give. DD-RSH-CAM has too few of those levels to be compared."]}, "run_times": {"this_property": ["Our DFT code, r²SCAN single point (4 atoms, 245 k-points): 4 s on 4 vCPUs (Intel Xeon Platinum 8488C).", "Our DFT code, HSE06 single point with band energies (4 atoms, 405 k-points, bands at 1 k-point): 16 s on 16 vCPUs (AMD EPYC).", "Our DFT code, r²SCAN single point with band energies (4 atoms, 486 k-points, bands at 4 k-points): 6 s on 4 vCPUs (Intel Xeon Platinum 8488C).", "Our DFT code, r²SCAN DFPT Γ-point phonons, permittivity and Born charges with their ground state (4 atoms, 600 k-points, further k-points of its own for the field's response): 44 s on 4 vCPUs (Intel Xeon).", "pydefect, finite-size charge corrections, 11 runs: 2 to 4 s each on 4 vCPUs (AMD EPYC), summing to 35 s.", "Its runs, timed or not, include those on the perfect crystal, and the semilocal search for the defect's structures."]}}